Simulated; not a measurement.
{"formula": "SrYGa", "space_group": "Cmcm", "property": "Bader charges", "method": {"name": "r²SCAN, with Bader's analysis of the density", "program": "our DFT code", "known_error": "In our tests on over 100 crystals, our DFT code's and VASP's mean charges of an element differed by 0.01 e in the median, and by about 0.3 e at most, in perchlorates, where our DFT code's match a calculation with all the electrons."}, "notes": ["A Bader charge is not an oxidation state: in a salt it's usually smaller, and in an alloy it also counts how the atoms share the space.", "Our own script averages the atoms' charges, and gives any maximum of the density on a bond between two like atoms of a non-metal or metalloid to those atoms.", "Electrons between the atoms, as in an electride, count as an atom's unless the density has a maximum there."], "caution": "The crystal's structure or ground state is in some doubt; see the notes after the results.", "structure": {"cell": {"a": 4.312, "b": 23.229, "c": 4.101}, "sites": [["Sr", "4c", 0, 0.1808, 0.25], ["Y", "4c", 0, 0.4376, 0.25], ["Ga", "4c", 0, 0.0357, 0.25]], "relaxed_in": "r²SCAN", "starting_structure": "a calculated one from the Alexandria database"}, "values": {"mean_charges_e": {"Sr": 0.79, "Y": 0.86, "Ga": -1.66}, "mean_basin_volumes_Å3": {"Sr": 36.6, "Y": 33.2, "Ga": 32.9}}, "ground_state": {"method": "r²SCAN", "program": "our DFT code", "energy_above_hull_meV_per_atom": 83, "magnetic_order": "antiferromagnetic"}, "notes_on_the_results": {"notes": ["The remaining notes are on the crystal's structure and ground state.", "Only some starts reach its moments, and DFT often gives such a metal moments that the real one lacks, so this one's may not be real."]}, "run_times": {"this_property": ["Our DFT code, r²SCAN single point with Bader charges (12 atoms, 240 k-points, spin-polarised): 5.4 min on 16 vCPUs (AMD EPYC)."]}}